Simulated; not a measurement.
{"formula": "ErS2", "space_group": "P2_1/c", "property": "phonon spectrum", "method": {"name": "harmonic phonons by finite displacements in r²SCAN", "program": "Our DFT code for the forces and phonopy 4.13 for the interpolation, with our own scripts for the force constants and sums", "known_error": "In our tests of r²SCAN on insulators without moments, the highest optical frequency at Γ, without any longitudinal shift, was typically 1.3% from the measured one (91 crystals) and the entropy at 298 K 1.2% (62), with nine in ten within about 6 and 4%, but one soft polar mode was 30% too low."}, "notes": ["The force constants are from frozen waves at 8 distinct wavevectors, on a superlattice that is at least 7 Å across.", "The LO–TO splitting is from Born charges and ε∞ found by perturbation theory in our DFT code with r²SCAN.", "On a superlattice under 10 Å across the displacements may be off by 5% or more, since it has few of the long waves on which they rest.", "The sums over the modes are given whether or not the crystal survives to each temperature, and leave out anharmonicity and thermal expansion.", "The sums also lack the part of the 4f electrons that are held in the core.", "An instability between the calculated wavevectors could be missed, as could a weak one to a uniform strain.", "The Debye temperature is that of a Debye spectrum with the same mean frequency, and can lie far from the usual one, which rests on the sound waves.", "The dispersion's lines are in the reciprocal axes of the conventional cell, and run from Γ up to the wave that doubles the primitive cell. A point with * is interpolated, which is least sure for the lowest branches, and can make a real mode imaginary. At ζ = 0 the longitudinal modes have their shift for that direction. On a superlattice under 10 Å across, a low mode with * can be off by half or more, as one was in our test of HfVGe.", "Wavevectors q are in the reciprocal axes of the conventional cell.", "Our tests of these vibrations against measurement had no crystal with a partly filled 4f shell in the core.", "The remaining notes are on the crystal's structure and ground state.", "A real form can lie above another if it is made at high pressure or temperature. DFT can also misrank two forms, as r²SCAN puts rutile above anatase, and hcp Co above bcc.", "Er is calculated as trivalent, with its 4f electrons held in the core, so their moment and levels are left out. Its PAW file is pslibrary's, regenerated with an added f projector that was set by agreement with VASP."], "caution": "The crystal's structure or ground state is in some doubt; see the notes after the results.", "values": {"has_imaginary_modes": false, "highest_frequency_cm-1": 399, "optical_frequencies_at_gamma_cm-1": [63, 66, 75, 80, 81, 91, 118, 131, 139, 142, 146, 147, 160, 162, 189, 194, 205, 217, 231, 242, 252, 254, 264, 276, 279, 287, 290, 309, 310, 323, 326, 381, 399], "frequencies_at_zone_boundary_cm-1": {"q = (1/2, 0, 0)": [43, 48, 51, 51, 75, 77, 79, 85, 101, 110, 117, 126, 143, 147, 153, 160, 160, 184, 190, 211, 234, 238, 251, 263, 265, 276, 280, 282, 294, 300, 301, 312, 322, 323, 381, 399], "q = (0, 0, 1/2)": [50, 50, 53, 53, 73, 73, 90, 90, 106, 106, 126, 126, 150, 150, 172, 172, 174, 174, 209, 209, 215, 215, 257, 257, 265, 265, 282, 282, 298, 298, 308, 308, 329, 329, 384, 384], "q = (1/2, 0, 1/2)": [59, 59, 62, 62, 75, 75, 91, 91, 111, 111, 120, 120, 143, 143, 166, 166, 168, 168, 201, 201, 228, 228, 250, 250, 282, 282, 288, 288, 292, 292, 306, 306, 326, 326, 384, 384], "q = (1/2, 1/2, 0)": [72, 72, 81, 81, 85, 85, 92, 92, 108, 108, 141, 141, 145, 145, 176, 176, 183, 183, 210, 210, 227, 227, 256, 256, 262, 262, 276, 276, 281, 281, 301, 301, 320, 320, 379, 379], "q = (0, 1/2, 0)": [74, 74, 80, 80, 88, 88, 94, 94, 108, 108, 138, 138, 149, 149, 162, 162, 196, 196, 210, 210, 219, 219, 254, 254, 264, 264, 274, 274, 279, 279, 305, 305, 320, 320, 379, 379], "q = (1/2, 1/2, 1/2)": [77, 77, 81, 81, 84, 84, 89, 89, 117, 117, 131, 131, 137, 137, 178, 178, 187, 187, 222, 222, 224, 224, 255, 255, 258, 258, 272, 272, 294, 294, 295, 295, 319, 319, 378, 378], "q = (0, 1/2, 1/2)": [78, 78, 82, 82, 87, 87, 91, 91, 122, 122, 126, 126, 131, 131, 170, 170, 199, 199, 212, 212, 225, 225, 254, 254, 261, 261, 275, 275, 282, 282, 311, 311, 313, 313, 378, 378]}, "dispersion_cm-1": {"(ζ, 0, 0)": {"ζ = 0": [0, 0, 0, 63, 66, 75, 80, 81, 91, 119, 131, 139, 142, 146, 155, 161, 162, 189, 194, 217, 231, 242, 252, 254, 264, 276, 278, 279, 287, 298, 309, 310, 323, 326, 381, 399], "ζ = 1/4*": [26, 27, 54, 61, 62, 75, 81, 81, 86, 118, 129, 136, 141, 145, 154, 161, 161, 189, 189, 213, 235, 238, 252, 258, 268, 271, 279, 283, 291, 299, 305, 312, 323, 324, 381, 399], "ζ = 1/2": [43, 48, 51, 51, 75, 77, 79, 85, 101, 110, 117, 126, 143, 147, 153, 160, 160, 184, 190, 211, 234, 238, 251, 263, 265, 276, 280, 282, 294, 300, 301, 312, 322, 323, 381, 399]}, "(0, ζ, 0)": {"ζ = 0": [0, 0, 0, 63, 66, 75, 80, 83, 91, 118, 136, 139, 146, 146, 147, 160, 189, 190, 196, 205, 217, 242, 245, 254, 264, 276, 279, 282, 287, 290, 309, 314, 323, 326, 381, 399], "ζ = 1/4*": [44, 50, 65, 79, 82, 84, 86, 101, 117, 120, 124, 127, 137, 151, 154, 172, 178, 192, 202, 208, 211, 231, 250, 256, 260, 274, 278, 284, 287, 289, 300, 314, 321, 323, 375, 391], "ζ = 1/2": [74, 74, 80, 80, 88, 88, 94, 94, 108, 108, 138, 138, 149, 149, 162, 162, 196, 196, 210, 210, 219, 219, 254, 254, 264, 264, 274, 274, 279, 279, 305, 305, 320, 320, 379, 379]}, "(0, 0, ζ)": {"ζ = 0": [0, 0, 0, 63, 66, 75, 80, 81, 91, 130, 131, 139, 142, 146, 151, 161, 188, 189, 194, 212, 217, 231, 242, 252, 264, 276, 279, 287, 287, 292, 309, 310, 323, 326, 381, 399], "ζ = 1/4*": [25, 32, 48, 66, 67, 74, 78, 82, 95, 128, 132, 136, 142, 143, 158, 166, 180, 188, 199, 214, 216, 221, 250, 256, 267, 270, 274, 288, 291, 299, 306, 311, 325, 328, 381, 394], "ζ = 1/2": [50, 50, 53, 53, 73, 73, 90, 90, 106, 106, 126, 126, 150, 150, 172, 172, 174, 174, 209, 209, 215, 215, 257, 257, 265, 265, 282, 282, 298, 298, 308, 308, 329, 329, 384, 384]}}, "density_of_states": {"bin_width_cm-1": 20, "percent_of_modes": [0, 1, 3, 9, 10, 5, 9, 3, 6, 5, 5, 5, 5, 9, 9, 6, 4, 0, 3, 3]}, "mean_frequency_cm-1": 198, "mean_frequency_by_element_cm-1": {"Er": 101, "S": 246}, "debye_temperature_of_the_mean_frequency_K": 380, "widest_gap_cm-1": 46, "branch_groups": [{"branches": 34, "range_cm-1": [0, 329], "kinetic_energy_percent": {"S": 65, "Er": 35}}, {"branches": 2, "range_cm-1": [375, 399], "kinetic_energy_percent": {"S": 100}}], "zero_point_energy_meV_per_atom": 36.8, "vibrational_free_energy_meV_per_atom": {"50 K": 36, "100 K": 33, "200 K": 16, "298 K": -11, "600 K": -136, "1000 K": -360}, "vibrational_entropy_J_per_K_mol_atoms": {"50 K": 3.1, "100 K": 9.9, "200 K": 22.0, "298 K": 30.7, "600 K": 47.3, "1000 K": 59.9}, "isochoric_heat_capacity_J_per_K_mol_atoms": {"50 K": 6.2, "100 K": 13.7, "200 K": 20.7, "298 K": 22.8, "600 K": 24.4, "1000 K": 24.7}, "isochoric_specific_heat_at_298_K_J_per_g_K": 0.296, "mean_on_site_force_constant_N_per_m": {"Er": 121, "S": 125}, "rms_displacement_along_one_axis_at_298_K_Å": {"Er": 0.082, "S": 0.084}, "rms_displacement_along_one_axis_at_0_K_Å": {"Er": 0.034, "S": 0.05}, "rms_displacement_by_axis_at_298_K_Å": {"Er": {"a": 0.083, "b": 0.08, "c": 0.083}, "S": {"a": 0.081, "b": 0.088, "c": 0.083}}}, "structure": {"cell": {"a": 7.81, "b": 3.86, "c": 7.78, "beta": 90.14}, "sites": [["Er", "4e", 0.2251, 0.2115, 0.3707], ["S", "4e", 0.1308, 0.7379, 0.1257], ["S", "4e", 0.4964, 0.6629, 0.3883]], "relaxed_in": "r²SCAN", "starting_structure": "a calculated one from the Materials Project"}, "ground_state": {"method": "r²SCAN", "program": "our DFT code", "energy_above_hull_meV_per_atom": 29, "magnetic_order_without_4f_moments": "none"}, "notes_on_the_results": {"notes": ["The optical frequencies at Γ are without the shift of the longitudinal modes, which takes none above the highest.", "The zone's boundary is listed only where a wave doubles the cell. The softest mode there has 87% of its kinetic energy on Er and 13% on S, and moves the atoms mostly along c. Er moves furthest.", "The remaining notes are on the crystal's structure and ground state.", "Another structure of this formula, one from OQMD in space group C2/m, lies 21 meV per atom below the crystal.", "At its size, the gap in r²SCAN is typically 20 to 40% too narrow, by our tests, and can be under half the real one."]}, "run_times": {"this_property": ["Our DFT code, r²SCAN single point, 82 runs: from 14 s (12 atoms, 256 k-points) to 82 s (24 atoms, 128 k-points) on 16 vCPUs, summing to 58 min.", "Our DFT code, r²SCAN DFPT permittivity and Born charges with their ground state (12 atoms, 72 k-points, 96-point k-mesh for the field's response in a reduced basis, 960-point k-mesh for the sum of the electric susceptibility): 1.9 min on 16 vCPUs (AMD EPYC).", "phonopy, phonon spectrum and thermal properties from given force constants (12 atoms): 3 s on 4 vCPUs (AMD EPYC).", "phonopy, phonon density of states from given force constants (12 atoms): 2 s on 4 vCPUs (AMD EPYC).", "phonopy, phonon dispersion from given force constants (12 atoms): 3 s on 4 vCPUs (AMD EPYC).", "Together these used 16 vCPU-hours."]}}